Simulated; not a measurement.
{"title": "AsH₂* + H* → AsH* + H₂(g), at two bonded surface atoms (Al–AsH₂ and As–H) on AlAs(110)", "sort": "elimination from an adsorbed fragment", "process": "epitaxy on AlAs from the vapour, or its doping, pretreatment or contamination", "equation": "AsH₂* + H* → AsH* + H₂(g)", "surface": "AlAs(110): unreconstructed, and the face of cleavage rather than the usual one of growth. It is clean but for the reacting site. The site is two bonded surface atoms (Al and As), of which the first bears AsH₂ and the second H. In the equation, * marks a group on the surface.", "series": [{"series": "elimination from an adsorbed fragment, as the crystal changes (reaction: AsH₂* + H* → AsH* + H₂(g); face: (110); cover of the other sites: none; site: two bonded surface atoms)", "what_changes": "the crystal", "here": "AlAs, at two bonded surface atoms (Al–AsH₂ and As–H)"}, {"series": "elimination from an adsorbed fragment, as the reaction changes (crystal: AlAs; face: (110); cover of the other sites: none; site: two bonded surface atoms)", "what_changes": "the reaction", "here": "AsH₂* + H* → AsH* + H₂(g), at two bonded surface atoms (Al–AsH₂ and As–H)"}], "method": {"slab": "The slab has 5 atomic layers, and was built at the bulk's r²SCAN+rVV10 lattice constants. Its lowest layer is held, as is the underside's ending of H. The top's reconstruction and cover were chosen, and weren't tested against others. For this record DFT relaxed all but the 24 held atoms of the slab's 76 (Al₃₀As₃₁H₁₅), in a periodic cell of 12.02 by 11.33 Å at 90° (1.36 nm²) that is 32.5 Å high.", "dft": "Plane-wave PAW DFT in our DFT code, with a cutoff of 510 eV (around which the plane waves fade out), a 2×2 mesh of k-points shifted from Γ by 0.5 and 0.5 of a step, Gaussian smearing of 0.02 eV and a dipole correction. Each gas is one molecule in a box, at the same cutoff. Structures were converged on r²SCAN+rVV10's own forces, to 0.03 eV/Å unless a doubt says otherwise, by our optimiser, in which a learned potential only chooses the next point. Each energy is then a single point with a search for lower electronic states, magnetic ones included. The values in HSE06-D3(BJ), rev-vdW-DF2, RPBE and ωB97M-V are such single points on r²SCAN+rVV10's structures, and not those methods' own minima or saddles. RPBE has no dispersion term, so can put a state that dispersion binds, as it does a large adsorbed molecule, far too high.", "search": "Paths were searched with the potential PET-MAD (PET-MAD-S 1.6, learned from r²SCAN without spin), with D3(BJ) added. From 4 choices of reacting atoms it relaxed 566 poses with the bonds half made, tried to climb from 6 of them to saddles, and drove the bonds from 60 other starts, and found 13 paths, repeats included. The choices were of these sorts: the group's H leaves with the other site's H; the group's H leaves with the other site's H, and its As atom bonds to that site. One of the lowest paths was then tried in DFT. Each saddle has a negative curvature in DFT, and was followed down on both sides. A lower path, or another reaction altogether, may exist.", "zero_point_terms": "They are harmonic, from the vibrations of 8 atoms at and around the reacting bonds, with all the others held. Each is for r²SCAN+rVV10's own states, and needn't suit a method whose value is between others.", "warnings": "The optimiser's points go through the program's interface for dynamics, which can warn of a trajectory's energy whenever the search jumps to an unrelated structure. A real change of electronic state at a given structure shows against its single point, and is then listed as a doubt."}, "known_errors": ["This sort of step hasn't been checked against measurements. Where 17 of our saddles' energies from the gas were set against experiments, mostly for small molecules on silicon and metals, r²SCAN+rVV10 was off by 0.38 eV on average (70% of their mean size), and too low in 16. On the same structures the error was 0.30 eV (55%) in rev-vdW-DF2, 0.28 eV (51%) in RPBE.", "In 94 random steps of this kind, a second search with two to four times the tries found a path more than 0.1 eV lower, or one with no barrier, in 6, where barriers averaged 1.0 eV. Six slower ones hadn't ended, and neither search can find a mechanism that wasn't among its routes.", "On our structures, mostly of non-metals, VASP's single points repeated 133 of r²SCAN+rVV10's barriers to 0.008 eV on average (1% of their mean size), and 159 reaction energies to 0.012 eV (1%). A finer k-mesh moved such values by under 0.01 eV on average (under 1%), and by 0.17 eV at most.", "Energies are electronic ones, extrapolated to no smearing, with no zero-point, thermal or entropy terms and no spin–orbit coupling. They hold for this slab and coverage, and the slab's size wasn't varied for this case."], "reacting_bonds": {"site_and_mechanism": "the group's H leaves with the other site's H, and its As atom bonds to that site", "bonds_to_form": ["H75–H73", "As74–As4"], "bonds_to_break": ["As74–H75", "As4–H73"]}, "outcome": "Two saddles were found on the path.", "values": [{"quantity": "barrier", "definition": "The energy of saddle 1 less that of the surface before the step. It's the path's largest rise from a minimum to a later saddle.", "eV": {"r²SCAN+rVV10": 1.61, "HSE06-D3(BJ)": 1.67, "rev-vdW-DF2": 1.44, "RPBE": 1.58, "ωB97M-V": 2.07}, "agreement": "The slab's 4 methods with dispersion span 0.63 eV, or 39% of r²SCAN+rVV10's value.", "zero_point_term_to_add_eV": {"r²SCAN+rVV10": -0.1}}, {"quantity": "reverse barrier", "definition": "The energy of saddle 1 less that of the path's end. It's the largest such rise on the way back from the path's end.", "eV": {"r²SCAN+rVV10": 1.12, "HSE06-D3(BJ)": 1.11, "rev-vdW-DF2": 1.12, "RPBE": 1.35, "ωB97M-V": 1.38}, "agreement": "The slab's 4 methods with dispersion span 0.27 eV, or 24% of r²SCAN+rVV10's value.", "zero_point_term_to_add_eV": {"r²SCAN+rVV10": 0.01}}, {"quantity": "reaction energy", "definition": "The energy of the products apart less that of the surface before the step. It's negative where the step releases energy. The surface after was relaxed from this path's end, and may not be in its lowest form.", "eV": {"r²SCAN+rVV10": 0.49, "HSE06-D3(BJ)": 0.56, "rev-vdW-DF2": 0.33, "RPBE": 0.23, "ωB97M-V": 0.69}, "agreement": "The slab's 4 methods with dispersion agree on the sign, and span 0.36 eV, or 73% of r²SCAN+rVV10's value. RPBE, without dispersion, has the same sign as r²SCAN+rVV10.", "zero_point_term_to_add_eV": {"r²SCAN+rVV10": -0.14}}, {"quantity": "reaction energy before anything leaves", "definition": "The energy of the path's end less that of the surface before the step.", "eV": {"r²SCAN+rVV10": 0.49, "HSE06-D3(BJ)": 0.56, "rev-vdW-DF2": 0.33, "RPBE": 0.23, "ωB97M-V": 0.69}, "agreement": "The slab's 4 methods with dispersion agree on the sign, and span 0.36 eV, or 73% of r²SCAN+rVV10's value. RPBE, without dispersion, has the same sign as r²SCAN+rVV10.", "zero_point_term_to_add_eV": {"r²SCAN+rVV10": -0.11}}, {"quantity": "desorption energy of what leaves", "definition": "The energy of the products apart less that of the path's end. It includes the surface's relaxation afterwards, and no barrier to it was searched for.", "eV": {"r²SCAN+rVV10": 0.0, "HSE06-D3(BJ)": 0.0, "rev-vdW-DF2": 0.0, "RPBE": 0.0, "ωB97M-V": 0.0}, "agreement": "The slab's 4 methods with dispersion span 0.00 eV.", "zero_point_term_to_add_eV": {"r²SCAN+rVV10": -0.03}}], "rate_constants": {"about": "log₁₀ of rates in s⁻¹ over one saddle at one site, by harmonic transition-state theory. Each takes its method's energies, and r²SCAN+rVV10's quantum vibrations of the atoms that the zero-point terms cover, with those under 50 cm⁻¹ raised to that. The spread is that of the methods with dispersion. It isn't the whole error, since tunnelling, other paths, anharmonic motion and the other atoms' entropy are left out. None is given where a barrier is too low for the theory, or from a molecule that the method binds by under 3kT. They haven't been checked against measurements, and aren't rates of growth or etching.", "tables": [{"of": "From the surface before the step over saddle 1.", "rates": [{"celsius": 400, "log10_per_second": {"r²SCAN+rVV10": 1.0, "HSE06-D3(BJ)": 0.5, "rev-vdW-DF2": 2.2, "RPBE": 1.2, "ωB97M-V": -2.5}, "spread_in_decades": 4.7}, {"celsius": 550, "log10_per_second": {"r²SCAN+rVV10": 3.1, "HSE06-D3(BJ)": 2.7, "rev-vdW-DF2": 4.1, "RPBE": 3.2, "ωB97M-V": 0.2}, "spread_in_decades": 3.9}, {"celsius": 700, "log10_per_second": {"r²SCAN+rVV10": 4.5, "HSE06-D3(BJ)": 4.2, "rev-vdW-DF2": 5.4, "RPBE": 4.7, "ωB97M-V": 2.1}, "spread_in_decades": 3.3}]}]}, "notes": ["Where two minima follow each other on the path, the saddle between them wasn't located. They can differ in conformation or in bonding."], "states": {"about": "All of these are r²SCAN+rVV10's, unless a key names another method. An atom's number is its place in the cell, and a bonded neighbour is any atom within about 1.3 times the sum of the covalent radii, which at a saddle can be a mere contact. Energies count from the surface before the step, with any arriving gas far away. An imaginary wavenumber is from DFT's curvature along a direction that the optimiser's model gave, so its size is a lower limit. Stiff vibrations are the harmonic ones above 1300 cm⁻¹, of the atoms around the reacting bonds alone. A slab's gap and edges are those of the whole thin slab at its k-points, surface states and underside included, so they aren't the material's own. Those points omit Γ, so they can overstate even the slab's gap, and serve only to compare states. Where a molecule has no bound empty level, its LUMO is a state of its box. The dipole is the whole cell's, and is positive where its positive end is on top.", "in_order": [{"state": "the surface before the step", "is": "a minimum", "energy_eV": 0.0, "lengths_Å": {"H75–H73": 3.79, "As74–As4": 4.02, "As74–H75": 1.52, "As4–H73": 1.51}, "stiff_vibrations_per_cm": [2137, 2167, 2202], "bonded_neighbours_Å": {"As4": "H73 1.51, Al7 2.43, Al16 2.47, Al8 2.54", "H73": "As4 1.51", "As74": "H75 1.52, H76 1.53, Al8 2.45", "H75": "As74 1.52"}, "bader_charges_e": {"As4": -1.22, "H73": -0.2, "As74": -0.13, "H75": -0.26}, "gap_eV": {"r²SCAN+rVV10": 1.9, "HSE06-D3(BJ)": 2.26}, "band_edges_from_the_vacuum_eV": {"r²SCAN+rVV10": {"highest_filled": -5.86, "lowest_empty": -3.96}, "HSE06-D3(BJ)": {"highest_filled": -6.08, "lowest_empty": -3.82}}, "dipole_e_Å": -0.03}, {"state": "the path's start", "is": "a minimum", "energy_eV": 0.01, "lengths_Å": {"H75–H73": 3.53, "As74–As4": 4.0, "As74–H75": 1.53, "As4–H73": 1.51}}, {"state": "saddle 1", "is": "a saddle", "energy_eV": 1.61, "lengths_Å": {"H75–H73": 0.96, "As74–As4": 3.32, "As74–H75": 1.78, "As4–H73": 1.84}, "angles_deg": {"As74–H75–H73": 119, "As4–H73–H75": 142, "H75–As74–As4": 53, "H73–As4–As74": 45}, "imaginary_wavenumber_per_cm": 600, "stiff_vibrations_per_cm": [1534, 2144], "bonded_neighbours_Å": {"As4": "H73 1.84, Al7 2.41, Al16 2.41, Al8 2.49", "H73": "H75 0.96, As4 1.84", "As74": "H76 1.52, H75 1.78, Al8 2.55, As10 3.02", "H75": "H73 0.96, As74 1.78"}, "bader_charges_e": {"As4": -1.71, "H73": 0.09, "As74": -0.11, "H75": -0.18}, "gap_eV": {"r²SCAN+rVV10": 1.84, "HSE06-D3(BJ)": 2.19}, "dipole_e_Å": 0.13, "other_bonds_since_the_reactants": "As10–As74 formed"}, {"state": "intermediate 1", "is": "a minimum", "energy_eV": 0.64, "lengths_Å": {"H75–H73": 0.74, "As74–As4": 3.73, "As74–H75": 3.18, "As4–H73": 3.48}, "other_bonds_since_the_reactants": "As10–As74 formed"}, {"state": "intermediate 2", "is": "a minimum", "energy_eV": 0.69, "lengths_Å": {"H75–H73": 0.74, "As74–As4": 3.71, "As74–H75": 10.45, "As4–H73": 10.02}, "other_bonds_since_the_reactants": "As10–As74 formed"}, {"state": "saddle 2", "is": "a saddle", "energy_eV": 0.7, "lengths_Å": {"H75–H73": 0.74, "As74–As4": 3.59, "As74–H75": 10.87, "As4–H73": 10.32}, "angles_deg": {"As74–H75–H73": 68, "As4–H73–H75": 152, "H75–As74–As4": 134, "H73–As4–As74": 87}, "imaginary_wavenumber_per_cm": 27, "stiff_vibrations_per_cm": [2144, 4426], "bonded_neighbours_Å": {"As4": "Al7 2.39, Al16 2.41, Al8 2.46", "H73": "H75 0.74", "As74": "H76 1.52, As10 2.50, Al8 2.66", "H75": "H73 0.74"}, "bader_charges_e": {"As4": -1.91, "H73": 0.0, "As74": -0.21, "H75": 0.0}, "gap_eV": {"r²SCAN+rVV10": 1.71, "HSE06-D3(BJ)": 2.08}, "dipole_e_Å": 0.09, "other_bonds_since_the_reactants": "As10–As74 formed"}, {"state": "intermediate 3", "is": "a minimum", "energy_eV": 0.63, "lengths_Å": {"H75–H73": 0.74, "As74–As4": 3.34, "As74–H75": 11.15, "As4–H73": 10.16}, "other_bonds_since_the_reactants": "Al7–As74 and As10–As74 formed"}, {"state": "the path's end", "is": "a minimum", "energy_eV": 0.49, "lengths_Å": {"H75–H73": 0.74, "As74–As4": 2.6, "As74–H75": 10.57, "As4–H73": 9.91}, "stiff_vibrations_per_cm": [2144, 4430], "bonded_neighbours_Å": {"As4": "Al16 2.47, Al7 2.54, Al8 2.54, As74 2.60", "H73": "H75 0.74", "As74": "H76 1.52, Al8 2.56, Al7 2.56, As4 2.60", "H75": "H73 0.74"}, "bader_charges_e": {"As4": -1.45, "H73": 0.0, "As74": -0.42, "H75": 0.0}, "gap_eV": {"r²SCAN+rVV10": 1.98, "HSE06-D3(BJ)": 2.34}, "dipole_e_Å": 0.16, "other_bonds_since_the_reactants": "Al7–As74 formed"}, {"state": "the surface after the step", "is": "a minimum", "lengths_Å": {"As74–As4": 2.59}, "stiff_vibrations_per_cm": [2151], "bonded_neighbours_Å": {"As4": "Al16 2.47, Al7 2.54, Al8 2.55, As74 2.59", "As74": "H76 1.52, Al8 2.56, Al7 2.56, As4 2.59"}, "bader_charges_e": {"As4": -1.45, "As74": -0.42}, "gap_eV": {"r²SCAN+rVV10": 1.98, "HSE06-D3(BJ)": 2.34}, "band_edges_from_the_vacuum_eV": {"r²SCAN+rVV10": {"highest_filled": -5.66, "lowest_empty": -3.68}, "HSE06-D3(BJ)": {"highest_filled": -5.86, "lowest_empty": -3.53}}, "dipole_e_Å": 0.17, "other_bonds_since_the_reactants": "Al7–As74 formed"}, {"state": "the leaving gas", "is": "a molecule of H₂", "lengths_Å": {"H75–H73": 0.74}, "stiff_vibrations_per_cm": [4431], "bonded_neighbours_Å": {"H73": "H75 0.74", "H75": "H73 0.74"}, "bader_charges_e": {"H73": 0.0, "H75": 0.0}, "homo_lumo_gap_eV": {"r²SCAN+rVV10": 10.91, "HSE06-D3(BJ)": 11.48}}]}, "structures": {"about": "Positions in Å of the reacting groups and the atoms that hold them, with the vacuum along +z. The slab is periodic in its plane, so two bonded atoms may be printed a cell apart. The minima and saddles are r²SCAN+rVV10's.", "the path's start": "As4 2.05 4.30 15.17; Al7 -0.17 5.26 14.83; Al8 4.22 5.62 15.41; As10 1.99 9.68 15.52; Al16 2.02 2.73 13.25; H73 -10.17 3.35 16.33; As74 4.02 6.89 17.50; H75 -8.16 5.55 18.22; H76 5.53 6.82 17.66", "saddle 1": "As4 2.00 4.05 15.27; Al7 -0.06 5.24 14.89; Al8 3.91 5.64 15.17; As10 2.08 9.66 15.46; Al16 2.00 2.65 13.30; H73 -9.75 4.58 17.01; As74 2.45 6.97 16.79; H75 -9.60 5.36 17.56; H76 3.32 7.60 17.87", "saddle 2": "As4 1.98 4.00 15.51; Al7 -0.01 5.22 14.96; Al8 3.75 5.69 15.19; As10 2.12 9.64 15.28; Al16 2.00 2.80 13.43; H73 3.54 1.67 25.44; As74 2.22 7.45 16.48; H75 3.69 1.19 25.99; H76 2.98 8.01 17.68", "the path's end": "As4 2.00 3.72 15.50; Al7 0.02 5.25 15.05; Al8 3.99 5.25 15.05; As10 2.00 9.68 15.49; Al16 2.00 2.82 13.20; H73 3.52 1.83 25.11; As74 2.00 6.16 16.39; H75 3.66 1.35 25.65; H76 2.00 5.57 17.79"}, "run_times": ["relaxations with the learned potential PET-MAD and D3(BJ) (76 atoms): 23 s on 8 vCPUs (Intel Xeon).", "search for the step's paths with the learned potential PET-MAD and D3(BJ) (76 atoms): 4,919 s on 16 vCPUs (AMD EPYC).", "r²SCAN+rVV10 relaxation in our DFT code, with the learned potential PET-MAD choosing the steps, 2 runs (74 to 76 atoms): 105 to 181 s each on 16 vCPUs (Intel Xeon).", "r²SCAN+rVV10 single point in our DFT code, with a search for lower electronic states, 9 runs (74 to 76 atoms): 109 to 340 s each on 16 vCPUs (AMD EPYC, Intel Xeon).", "r²SCAN+rVV10 search for saddles and their ends in our DFT code, with the learned potential PET-MAD choosing the steps (76 atoms): 1,624 s on 16 vCPUs (Intel Xeon).", "r²SCAN+rVV10 relaxation of a molecule in our DFT code, with the learned potential PET-MAD choosing the steps (2 atoms): 16 s on 8 vCPUs (Intel Xeon).", "r²SCAN+rVV10 single point of a molecule in our DFT code, with a search for lower electronic states (2 atoms): 20 s on 8 vCPUs (Intel Xeon).", "rev-vdW-DF2 single point of a molecule in our DFT code, with a search for lower electronic states (2 atoms): 15 s on 8 vCPUs (AMD EPYC).", "RPBE single point of a molecule in our DFT code, with a search for lower electronic states (2 atoms): 7 s on 8 vCPUs (AMD EPYC 9755).", "HSE06-D3(BJ) single point of a molecule in our DFT code, with a search for lower electronic states (2 atoms): 25 s on 8 vCPUs (AMD EPYC 9755).", "ωB97M-V single point of a molecule in our DFT code, with a search for lower electronic states (2 atoms): 31 s on 8 vCPUs (AMD EPYC).", "rev-vdW-DF2 single point in our DFT code, with a search for lower electronic states (76 atoms): 200 s on 16 vCPUs (Intel Xeon).", "RPBE single point in our DFT code, with a search for lower electronic states (76 atoms): 77 s on 16 vCPUs (AMD EPYC).", "HSE06-D3(BJ) single point in our DFT code, with a search for lower electronic states (76 atoms): 45 s on one H100.", "ωB97M-V single point in our DFT code, with a search for lower electronic states (76 atoms): 63 s on one H100.", "rev-vdW-DF2 single points on 4 structures in our DFT code, with a search for lower electronic states (76 atoms): 283 s on 16 vCPUs (AMD EPYC).", "RPBE single points on 4 structures in our DFT code, with a search for lower electronic states (76 atoms): 291 s on 16 vCPUs (AMD EPYC).", "HSE06-D3(BJ) single points on 4 structures in our DFT code, with a search for lower electronic states (76 atoms): 83 s on one H100.", "ωB97M-V single points on 4 structures in our DFT code, with a search for lower electronic states (76 atoms): 295 s on one H100.", "r²SCAN+rVV10 force constants by finite differences in our DFT code, 5 runs (74 to 76 atoms): 543 to 1,051 s each on 16 vCPUs (AMD EPYC, Intel Xeon).", "r²SCAN+rVV10 force constants by finite differences in our DFT code (2 atoms): 27 s on 8 vCPUs (AMD EPYC)."]}